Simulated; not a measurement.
{"series": "P in place of the Si on the dangling bonds in a stack of SiO₂ on Si(001)", "what_changes": "the site", "about": "These values are gathered from the members' own records, and the series may have further members that aren't given here. A pair of members is compared in the methods that have both. The methods disagree on it if two put it in opposite orders, each by more than any stated margin, and it's otherwise too close to tell if one is within that margin. Signs are counted likewise. A percentage is null where the mean size is within the margin. Agreement between methods doesn't show that they're right.", "quantities": [{"quantity": "the energy that passivation takes up, in eV, with atoms exchanged with their elements and the Fermi level at mid-gap in Si", "methods_and_checks": ["Plane-wave PAW DFT, with waves that fade out about a cutoff of 510 eV and end at 561, the one k-point (¼, ¼, ¼) and 0.01 eV of Gaussian smearing. The meta-GGA r²SCAN and the screened hybrid HSE06 each relaxed all the atoms, at a fixed lattice. The learned potential PET-MAD proposed the forms. Each defect is in its lowest held charge, and a group such as OH is whole unless a note says otherwise. A layer's band edges are calculated apart, in the same functional on a k-mesh, and lined up by the potential at its inner atoms. They are the bulk material's, and lack a thin layer's confinement, though a monolayer's are those of the lone sheet. A crystal's have r²SCAN's shift from spin–orbit coupling, which nothing else has, and a glass's lie in the tails of its bands. Against 10 measured activation energies of H₂'s reaction with dangling bonds and of the H's loss, with zero-point terms, HSE06 was 0.35 eV off on average (16% of their size). That missed our marks, but beat predicting no change between like cases. The others' mean misses were: HISS 0.36 eV (17%), r²SCAN 0.39 eV (18%). At the Si and Ge of a channel, its barriers counted from H₂ in the gas were on average 0.33 eV too low (21%), and its energies to free an H atom 0.48 eV too high (18%). Some of the measured barriers count from H₂ dissolved in the oxide, which could move that first error by 0.1 eV (6%) either way. Those are all in Si, SiGe, SiC or SiO₂, and no other material's, passivant's or step's energy was checked. r²SCAN's anharmonic X–H stretches were on average 2.6% from 12 measured ones, some of them on free surfaces. That failed our check, as it did no better between like cases than predicting no change. Against 10 measured levels of dangling bonds at Si and SiC under SiO₂, HSE06 was 0.58 eV off on average (28% of the gap). That failed our check, as it did no better between like cases than predicting no change. On Si its +1/0 levels were on average 0.31 eV too low (28%), and its 0/−1 levels 0.13 eV too high (12%). On SiC those of a C adatom over a second-layer C, which may not be the measured centre, were 2.01 eV too high (62%). Against 46 measured levels of main-group defects in bulk crystals, placed in the middle of such stacks' channels, HSE06 gave a value for 43, and was 0.13 eV off on average (7% of the gap). That missed our marks, but beat predicting no change between like cases. Against 24 measured levels of transition metals placed likewise, HSE06 was 0.18 eV off on average (13% of the gap). That passed our check. Against 9 measured levels in insulators, which are less surely assigned, HSE06 gave a value for 7, and was 0.54 eV off on average (8% of the insulator's calculated gap), mostly too low. That missed our marks, but beat predicting no change between like cases. Against 36 measured valence offsets at insulators, HSE06 was 0.73 eV off on average (36% of their size), mostly too low. That missed our marks, but beat predicting no change between like cases. HSE06's isotropic hyperfine couplings were a median of 22% from 9 measured ones. That missed our marks, but beat predicting no change between like cases. For SiO₂ on Si(001), the HSE06 barrier for holes from Si into amorphous SiO₂, as a mean over its interfaces, is 0.74 eV (17%) under the median of 4 laboratories' measurements. For SiO₂ on Si(001), the HSE06 barrier for electrons from the valence edge of Si into amorphous SiO₂, as a mean over its interfaces, is 0.49 eV (12%) under the median of 2 laboratories' measurements."], "members": [{"member": "a dangling bond on Si, backed by three O, at H139, 3.1 Å into the amorphous SiO₂ from interface 1, Si(001) under SiO₂", "HSE06": 0.65, "HISS": 0.77, "r²SCAN": 0.86}, {"member": "a dangling bond on Si, backed by three Si (a model of the Pb1 centre), at H136, 0.7 Å into the Si from interface 2, Si(001) under SiO₂", "HSE06": -1.47, "HISS": -1.5, "r²SCAN": -1.42}, {"member": "a dangling bond on Si, backed by two Si and one O, at H133, 1.3 Å into the Si from interface 1, Si(001) under SiO₂", "HSE06": -0.47, "HISS": -0.45, "r²SCAN": -0.38}], "agreement": {"margin": 0.05, "all methods": {"on_each_member's_sign": {"agree": 3, "disagree": 0}, "on_each_pair's_order": {"agree": 3, "disagree": 0}}, "HISS against HSE06": {"on_each_member's_sign": {"agree": 3, "disagree": 0}, "on_each_pair's_order": {"agree": 3, "disagree": 0}, "mean_difference": 0.0367, "mean_absolute_difference_as_percent_of_the_mean_size": 6.6, "mean_absolute_difference_in_changes_between_members_as_percent_of_their_mean_size": 7.1}, "r²SCAN against HSE06": {"on_each_member's_sign": {"agree": 3, "disagree": 0}, "on_each_pair's_order": {"agree": 3, "disagree": 0}, "mean_difference": 0.117, "mean_absolute_difference_as_percent_of_the_mean_size": 13.5, "mean_absolute_difference_in_changes_between_members_as_percent_of_their_mean_size": 7.5}}}]}